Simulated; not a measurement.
{"formula": "Tm2S3", "space_group": "Ia-3", "property": "electronic permittivity and Born charges", "method": {"name": "HSE06 perturbation theory, with the ions held, on the structure from r²SCAN", "program": "our DFT code", "known_error": "In our tests of HSE06 on 19 crystals without moments, the electronic permittivity was typically 2% from the measured one, and at worst 35% too low, but no tested crystal had 4f in the core."}, "notes": ["The indices and the reflectance, at normal incidence, hold well below the gap and above the vibrations, and the polarisability is by Clausius and Mossotti's relation.", "Tensors have x along a and y in the plane of a and b, and a Born tensor is that of the atom at its site's listed position, with a row for each direction of the field. An element's sites are numbered in the structure's order.", "The structure's stability wasn't tested in HSE06.", "The remaining notes are on the crystal's structure and ground state.", "Tm is calculated as trivalent, with its 4f electrons held in the core, so their moment and levels are left out. Its PAW file is pslibrary's, regenerated with an added f projector that was set by agreement with VASP.", "Tm's empty 4f level may really lie below the conduction band, and narrow the gap.", "The gap in r²SCAN is usually too narrow, unless a real 4f level lies inside it."], "values": {"electronic_permittivity": 5.21, "refractive_index": 2.28, "principal_refractive_indices": [2.283, 2.283, 2.283], "birefringence": 0.0, "reflectance_below_the_gap": 0.153, "electronic_polarisability_Å3_per_formula_unit": 17.0, "electronic_permittivity_tensor": [[5.21, 0, 0], [0, 5.21, 0], [0, 0, 5.21]], "born_charges_e": [{"site": "Tm1", "mean": 3.66, "tensor": [[3.66, -0.66, -0.41], [-0.41, 3.66, -0.66], [-0.66, -0.41, 3.66]]}, {"site": "Tm2", "mean": 3.63, "tensor": [[3.35, 0, 0], [0, 3.46, 0.32], [0, 0.68, 4.1]]}, {"site": "S", "mean": -2.43, "tensor": [[-2.26, 0.07, 0.29], [0.1, -2.21, -0.44], [0.17, -0.18, -2.81]]}]}, "structure": {"cell": {"a": 12.488}, "sites": [["Tm", "8a", 0, 0, 0], ["Tm", "24d", 0.2981, 0, 0.25], ["S", "48e", 0.0892, 0.1434, 0.6335]], "relaxed_in": "r²SCAN", "starting_structure": "a measured one from the Crystallography Open Database"}, "ground_state": {"method": "r²SCAN", "program": "our DFT code", "energy_above_hull_meV_per_atom": 0, "magnetic_order_without_4f_moments": "none"}, "notes_on_the_results": {"notes": ["The field's first k-mesh was too coarse, so HSE06's response is from a finer one."]}, "run_times": {"this_property": ["Our DFT code, HSE06 single point (40 atoms, 2×2×2 k-mesh): 9.8 min on 16 vCPUs (Intel Xeon).", "Our DFT code, HSE06 DFPT permittivity and Born charges with their ground state, 2 runs (40 atoms): 20 min (2×2×2 k-mesh) and 84 min (3×3×3 k-mesh) on 32 vCPUs (Intel Xeon).", "Our DFT code, r²SCAN DFPT permittivity and Born charges with their ground state, 2 runs (40 atoms): 1.9 min (2×2×2 k-mesh) and 3.6 min (3×3×3 k-mesh, 4×4×4 k-mesh for the field's response in a reduced basis) on 16 vCPUs.", "Together these used 60 vCPU-hours."]}}